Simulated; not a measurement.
{"film": "amorphous In–Ga–Zn oxide (In:Ga:Zn = 4:1:1)", "defect": "one added H", "method": "Plane-wave PAW DFT in VASP 6.6.1, with the potentials In_d, Ga_d_GW, Zn, O and H, at 450 eV, in a periodic amorphous cell of about 72 metal atoms, made self-consistent at the one k-point (¼, ¼, ¼). Each run begins with a rough one in PBEsol, which in a charged cell gives a BRMIX warning, as it starts from neutral atoms. Every run is a single point at a structure that r²SCAN relaxed in our DFT code, in a cell that a learned potential had quenched. A defect's structure is a minimum from a search about one site. It needn't be the lowest there, nor its charge the stable one. The cell has one defect for about 100 O, and a uniform background cancels any charge. Its O are matched to the perfect film's by the least movement, which also names any vacant site, and a distance from the defect is from the nearest of that site and its H. r²SCAN and LAK are meta-GGAs, and HSE06 is a screened hybrid. A shift is a core electron's binding energy, as XPS sees it, less its element's mean in the perfect cell. An initial-state shift has no hole, and is that of the depth of r²SCAN's 1s level, for the metals too. A shift with the hole comes from the cost in total energy of taking an electron from one atom's O 1s, In 3d, Ga 2p or Zn 2p shell and out of the cell, while the valence electrons relax, without spin, and the atoms and the other core electrons are held. That cost less the 1s level's depth is set against its mean over eight O, or two atoms of that metal, drawn at random from the perfect cell, and the difference is added to the initial-state shift. A defect's cell is aligned with the perfect one on the levels of the half of the atoms that lie furthest from the defect. The atoms described are any hydroxyl's O, the nearest metal to any H on metal and, where electrons are trapped, the nearby metal or pair of metals whose spheres gain most s electrons in r²SCAN. Beside an H, those must also match the metals that hold the electrons in our DFT code. If that leaves no O or no metal, the most changed one is added, which is that within 4 Å whose 1s level the defect moves most, up or down. In, Ga and Zn count as bonded to O within 2.65, 2.35 and 2.5 Å, and to H within 2.45, 2.2 and 2.25, and H to O within 1.3.", "film's_making": "The film is modelled by 7 cubic, periodic and stoichiometric cells of 174 atoms, with no surface and no hydrogen of their own. A learned potential cooled each from a melt, at 10 K/ps from 1,900 to 700 K, at no pressure. 1 more of this film's cells was dropped for beginning to crystallise. r²SCAN relaxed the cells to zero pressure, though a cube keeps a shear stress of about 1 GPa, and aged them: it put a vacancy (neutral, and +2) or a proton at each O, or a hydride beside each metal atom, relaxed, undid that and relaxed again, and kept any form that was over 0.04 eV lower with no O–O or metal–metal bond. A wider search can still find lower ones. A sputtered or ALD film isn't made so, and its structure may differ.", "known_errors": "An initial-state shift can have the wrong sign beside a defect: in our first 450 or so defects, r²SCAN's hole added 0.4 to 1.0 eV at a hydroxyl, and took 0.3 to 1.0 eV from a metal with trapped electrons, 0.2 ± 0.1 from a hydride's metal and 0.1 ± 0.2 from an O beside a vacancy. Beside a charged defect that was alone, with no free carriers, the shifts would be roughly 0.2 eV higher for each positive charge and lower for each negative one, which can be 100% of them, and that isn't added. The few drawn atoms leave the zero of the shifts with a hole unsure by about 0.04 eV, or 8% of a shift of 0.5 eV. In five defects' cells, a cutoff of 600 eV or four k-points moved r²SCAN's shifts by at most 0.01 eV, or 2% of their mean size. Between gases, such shifts were within about 5% of those of PySCF with all electrons, though each metal had only two or three gases. No larger cell was tried, and no second code has repeated a film.", "lab_check": "Against hydroxyls' measured O 1s shifts in eight crystalline hydroxides and oxyhydroxides, r²SCAN's were 14% (0.16 eV) off on average, mostly too small, which passes our bar of 25%. LAK's and HSE06's were 12% off. In amorphous InGaZnO₄, ZnGa₂O₄ and ZnAl₂O₄, seven separations of O 1s from a metal's line, less the same in that metal's own oxide, were 92% (0.23 eV) off in r²SCAN, which misses that bar, though the sources themselves scatter by 0.1 to 0.3 eV. The shifts of metal–metal bonds in GaSe and InSe had the right sign and were 33% too small, but are too few for a test. No shift at a vacancy or a hydride was checked.", "series": "XPS shifts: added H atoms in amorphous In–Ga–Zn oxide (In:Ga:Zn = 4:1:1)", "cell": {"name": "cell 1, site 98", "atoms_with_no_defect": "In48 Ga12 Zn12 O102", "side_Å": 13.16, "film's_density_g/cm³": 6.37}, "charge": "+1", "hydrogen_is": "a hydroxyl", "atoms_within_4_Å_of_the_defect_or_described_below,_by_their_numbers_in_this_cell,_xyz_in_Å": "H 174: 0.00 0.00 0.00; O 106: 0.04 0.94 -0.30; O 143: -0.49 -1.63 0.39; O 120: 1.02 0.78 2.24; In 0: -0.45 0.99 -2.35; In 19: 1.78 1.79 0.63; In 20: -1.78 -0.92 1.84; O 117: -1.46 -0.84 -2.59; In 12: -1.37 -2.53 -1.38; O 124: -3.05 0.44 0.89; O 98: -2.30 1.76 -1.58; O 82: 1.96 -2.07 1.97; O 81: 3.42 0.71 -0.16; In 23: -2.45 2.46 0.47; O 93: 1.48 1.09 -3.05; In 14: 0.60 -3.44 0.96; In 7: -3.46 -0.03 -1.27; In 17: 3.46 -1.41 0.62; O 78: 1.76 3.55 -0.38; O 169: -3.36 -2.03 -0.72", "about_this_form": ["This form is a minimum in r²SCAN, but not in HSE06. Relaxing it in HSE06 in our DFT code led to another structure, with a move of 0.7 Å and a formation energy about 0.1 eV lower. All values here, HSE06's included, are at r²SCAN's structure."], "atoms": [{"line": "O 1s of atom 106", "is": "a hydroxyl's O", "neighbours_(and_how_many_O_each_metal_has)": "In at 2.11 Å (5 O), In at 2.15 Å (5 O); H at 0.990 Å", "from_the_defect_Å": 0.99, "in_the_perfect_film": "In at 2.06 Å (5 O), In at 2.09 Å (5 O), In at 2.11 Å (5 O)", "moved_from_there_Å": 0.42, "initial-state_shift_in_r²SCAN_eV": 0.41, "of_which_the_change_from_the_perfect_film_eV": 0.87, "shift_with_the_hole_eV": {"r²SCAN": 1.07, "LAK": 1.21, "HSE06": 1.09}}, {"line": "In 3d of atom 23", "is": "the most changed metal within 4 Å", "neighbours": "O at 2.06, 2.12, 2.15, 2.17 and 2.23 Å; nearest metal In at 3.16 Å", "from_the_defect_Å": 3.5, "in_the_perfect_film": "O at 2.06, 2.10, 2.11, 2.15 and 2.19 Å; nearest metal In at 3.21 Å", "moved_from_there_Å": 0.64, "initial-state_shift_in_r²SCAN_eV": 0.14, "of_which_the_change_from_the_perfect_film_eV": 0.28, "shift_with_the_hole_eV": {"r²SCAN": 0.1, "LAK": 0.12, "HSE06": 0.1}}], "other_atoms_within_4_Å": {"columns": "the atom (and its neighbours), its distance from the defect in Å, its initial-state shift in r²SCAN, and the change in that from the perfect film, in eV", "rows": ["O 143 (In3) 1.74 0.23 0.17", "O 120 (In3) 2.58 -0.21 0.03", "In 0 (5 O) 2.59 0.14 0.08", "In 19 (5 O) 2.60 -0.23 0.19", "In 20 (4 O) 2.72 0.69 -0.01", "O 117 (In4, was In3) 3.09 0.05 -0.02", "In 12 (5 O) 3.20 0.22 -0.08", "O 124 (In4) 3.21 0.67 -0.05", "O 98 (In4) 3.30 0.26 0.11", "O 82 (In4) 3.47 0.18 0.05", "O 81 (In3Zn) 3.50 0.15 0.07", "O 93 (In2Zn2) 3.56 0.10 -0.06", "In 14 (6 O) 3.63 0.23 0.08", "In 7 (6 O, was 5 O) 3.69 0.33 -0.01", "In 17 (5 O) 3.79 0.20 0.03", "O 78 (In3) 3.98 -0.18 0.17", "O 169 (In2Ga) 3.99 0.18 -0.24"]}, "initial-state_shifts_in_r²SCAN_of_the_cell's_101_O_other_than_a_hydroxyl's": {"mean_change_from_the_perfect_film_of_the_10_within_4_Å_eV": 0.02, "greatest_eV": {"here": 0.93, "at_the_same_sites_in_the_perfect_film": 0.9}, "number_over_+0.8_eV": {"here": 1, "at_the_same_sites_in_the_perfect_film": 1}}, "rough_addition_to_the_shifts_beside_the_defect_if_it_were_alone,_with_no_background_or_free_carriers,_as_a_point_charge_in_the_film's_calculated_static_permittivity_eV": 0.18, "mean_seconds_for_one_hole_on_16_vCPUs,_with_the_last_two_starting_from_r²SCAN's_orbitals": {"the start in PBEsol": 277, "r²SCAN": 392, "LAK": 458, "HSE06": 2299}, "run_times": ["r²SCAN ground state, with core levels and field gradients, in VASP, 2 runs (174 to 175 atoms): 475 to 758 s each on 16 vCPUs (AMD EPYC, Intel Xeon).", "single points with a core hole in r²SCAN, then LAK, then HSE06, in VASP, 2 runs (175 atoms): 2,692 to 4,166 s each on 16 vCPUs (AMD EPYC, Intel Xeon).", "LAK ground state, with core levels and field gradients, in VASP (175 atoms): 1,079 s on 16 vCPUs (AMD EPYC).", "HSE06 ground state, with core levels and field gradients, in VASP (175 atoms): 2,484 s on 16 vCPUs (Intel Xeon)."]}